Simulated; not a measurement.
{"material": "amorphous Si₈₈Al₁₂ oxynitride with 7% N", "family": "silicate, aluminate and oxynitride glasses", "design": {"Al": 12, "Mg": 0, "Sr": 0, "La": 0, "Y": 0, "Sc": 0, "Ta": 0, "Ti": 0, "nitrogen": 7}, "nominal_atomic_percent": {"Si": 30.61, "Al": 4.17, "O": 60.65, "N": 4.57}, "method": "A learned potential (a NEP fitted to r²SCAN) cooled 16 melts of about 401 atoms from 4101 K at 7 K/ps in LAMMPS. Anions were kept from pairing in the melts, and any percentage of N in the name is of the anions. The densities and neighbours are the potential's, at 300 K, over the 16 that stayed amorphous. The mean coordination counts the anions around a cation, which lie within 2.4 Å of Al and 2.1 Å of Si, or 0.1 Å more for nitrogen. The neighbours are counted in the same way. The rest are means over small cells, which the potential quenched faster. r²SCAN in the DFT code relaxed the atoms without spin, in a cell whose volume the potential had set, and HSE06 was run on the result. A gap lies between a cell's highest filled and lowest empty levels at Γ, so tail and defect states count. The formation energy is from the elements' crystals and O₂ and N₂ molecules, with no correction. The quench is many orders of magnitude faster than any real melt's, and the glass has no hydrogen or pores, so a deposited film may be denser or lighter. This composition may crystallise, unmix or lose nitrogen when it is really melted.", "check_against_measurements": {"summary": "This method's density was compared with 56 measurements on bulk silicate, aluminate and oxynitride glasses, of which 23 were new after the potential's last refit. It was 4% low on average and 11% low at worst, in the only glass with Ta, and a change between two glasses was off by 3.7% (root mean square). Only one glass had Ti, and every one with nitrogen also had Mg, Sr, Sc, Y or La. The number density is the same quantity over the known mean mass, so it has the same errors. No deposited film was compared, and nor was any gap, formation energy or coordination number.", "properties": {"density": {"bar": "met", "least_change_taken_as_resolved": "8%"}, "number density": {"bar": "met", "least_change_taken_as_resolved": "8%"}}}, "density_g_per_cm3": {"mean": 2.313, "standard_error": 0.015}, "atoms_per_nm3": {"mean": 69.405, "standard_error": 0.446}, "mean_coordination": {"mean": 4.001, "standard_error": 0.005}, "formation_energy_ev_per_atom": {"mean": -2.76, "standard_error": 0.007}, "r2scan_gap_ev": {"mean": 4.488, "standard_error": 0.13}, "hse06_gap_ev": {"mean": 5.504, "standard_error": 0.146}, "each_glass_density_g_per_cm3": [2.299, 2.369, 2.33, 2.353, 2.282, 2.212, 2.407, 2.384, 2.23, 2.37, 2.334, 2.268, 2.26, 2.365, 2.248, 2.292], "neighbours": {"Al": {"O": {"number": 3.652, "distance_angstrom": 1.797}, "N": {"number": 0.371, "distance_angstrom": 1.86}}, "Si": {"O": {"number": 3.602, "distance_angstrom": 1.628}, "N": {"number": 0.396, "distance_angstrom": 1.73}}}, "small_cells": {"asked": 6, "relaxed": 6, "with_hse06": 6, "whose_relaxation_ended_early": 0, "with_crystalline_order": 0}, "run_times": ["a learned potential's quench at 7 K/ps in LAMMPS, 4 melts to a run, 4 runs (400 to 402 atoms): 4,399 to 4,582 s each on 4 vCPUs (AMD EPYC).", "a learned potential's quench of 6 small cells in LAMMPS (83 atoms): 245 s on 4 vCPUs (AMD EPYC).", "r²SCAN relaxation, 6 runs (78 to 83 atoms): 14 to 71 s each on 16 vCPUs (AMD EPYC, Intel Xeon).", "r²SCAN single point, 6 runs (78 to 83 atoms): 5 to 11 s each on 16 vCPUs (AMD EPYC, Intel Xeon).", "HSE06 single point, 6 runs (78 to 83 atoms): 13 to 32 s each on 16 vCPUs (AMD EPYC, Intel Xeon)."]}